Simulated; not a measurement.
{"formula": "Cu12Sb4S13", "space_group": "I-43m", "property": "relaxed structure and ground state", "method": {"name": "r²SCAN", "program": "VASP 6.6.1", "in_general": "The crystal is relaxed with density functional theory in VASP, a plane-wave PAW code, using r²SCAN, a meta-GGA functional, with spin. DFT starts from a learned potential's guess (PET-MAD or PET-OMat) where that lies near the starting structure, and from the starting structure too where the guess goes far. A few collinear magnetic orders are tried wherever a moment survives, and the relaxation keeps the starting symmetry unless such an order lowers it. All this is at 0 K, for perfectly ordered crystals, without zero-point energy, spin–orbit coupling, a Hubbard U or long-range dispersion forces. VASP gives the energies, forces and stresses, and our own optimiser moves the atoms and the cell, with the stress corrected for the finite cutoff.", "caveats": ["The ground state's runs didn't search the filling of the open d or f shell, so a state of lower energy, perhaps with a gap, may have been missed."]}, "values": {"volume_Å3_per_atom": 18.85, "density_g_per_cm3": 5.06, "formation_energy_eV_per_atom": -0.315, "cohesive_energy_eV_per_atom": 3.59, "band_gap_eV": 0.0, "magnetic_order": "ferromagnetic", "net_spin_moment_μB_per_formula_unit": 1.97, "largest_atomic_spin_moment_μB": 0.15}, "structure": {"cell": {"a": 10.301}, "sites": [["Cu", "12d", 0.25, 0.5, 0], ["Cu", "12e", 0.2222, 0, 0], ["Sb", "8c", 0.2283, 0.2283, 0.2283], ["S", "2a", 0, 0, 0], ["S", "24g", 0.1163, 0.1163, 0.635]], "relaxed_in": "r²SCAN", "starting_structure": "a measured one from the Crystallography Open Database", "before_relaxation": {"space_group": "I-43m", "cell": {"a": 10.329}, "sites": [["Cu", "12d", 0.25, 0.5, 0], ["Cu", "12e", 0.2178, 0, 0], ["Sb", "8c", 0.2313, 0.2313, 0.2313], ["S", "2a", 0, 0, 0], ["S", "24g", 0.116, 0.116, 0.6369]]}}, "measured": ["Measured at 295 K: a = 10.329 Å (Pfitzner et al., Acta Crystallographica B, 1997; COD 2101864). The relaxed volume is 0.8% smaller. In the measured cell, the relaxed fractional coordinates put every atom within 0.06 Å of its measured place."], "notes_on_the_results": {"notes": ["Relaxed Cu₁₂Sb₄S₁₃: space group I-43m, 29 atoms in the primitive cell, 18.85 Å³ per atom, 5.06 g/cm³", "Neighbours: Cu1 has 4 S at 2.30 Å [CuS₄ tetrahedron]. Cu2 has 3 S (2 at 2.24 and 1 at 2.29 Å) [distorted CuS₃ trigonal plane]. Sb has 3 S at 2.46 Å [SbS₃ trigonal pyramid]. S1 has 6 Cu at 2.29 Å. S2 has 3 Cu (1 at 2.24 and 2 at 2.30 Å) and 1 Sb at 2.46 Å. The shortest Cu–Cu distance is 3.24 Å and Cu–Sb 3.33 Å.", "Formation energy: −0.315 eV per atom, from fcc Cu (space group Fm-3m), rhombohedral Sb (space group R-3m) and orthorhombic S₈ (space group Fddd).", "Magnetism: ferromagnetic, with a net moment of 1.97 μB per formula unit (μ₀M = 0.042 T). The moments within atomic spheres, whose radii are about 0.4 of each atom's shortest bond and so grow with it, are Cu1 0.15, Cu2 0.04, S2 0.04 μB. DFT often gives a metal weak moments that the real one lacks, so these may not be real.", "This is the lowest state found from ten collinear starts. On the structure relaxed from parallel spins, rougher runs with fewer k-points give the states these energies in meV per magnetic atom: parallel, 0; no moments, +5.0. With the full k-points, and relaxed only where that promised a gain, the best other state lies 6.1 meV per magnetic atom higher. The atoms that count as magnetic here are half of the Cu.", "Band gap (r²SCAN): none, so it is a metal. Its Fermi level lies about 0.2 eV below a gap of about 1.3 eV, with 2 holes between them for every 29 atoms. The density of states at the Fermi level, averaged over about 0.1 eV, is 0.60 per eV per atom. Its spin polarisation is 66%, in favour of the minority spin. It is on the verge of being a half-metal, and isn't counted as one: the majority spin has a gap of 1.46 eV, with the Fermi level within 0.05 eV of its lower edge."]}, "run_times": {"this_calculation": ["VASP, r²SCAN single point, 6 runs (29 atoms, light settings): from 6.1 min (2×2×2 k-mesh, spin-polarised) to 16 min (4×4×4 k-mesh, spin-polarised) on 4 vCPUs (AMD EPYC), summing to 68 min.", "VASP, r²SCAN single point, 12 runs: from 4.8 min (29 atoms, 3×3×3 k-mesh, spin-polarised, light settings) to 41 min (58 atoms, 32 k-points, spin-polarised, light settings) on 16 vCPUs, summing to 2.7 h.", "The learned potential PET-OMat, finite-difference Hessian to precondition DFT's relaxation (29 atoms): 8 s on 4 vCPUs (Intel Xeon).", "VASP, r²SCAN relaxation (29 atoms, 32 k-points, spin-polarised, 9 steps): 96 min on 16 vCPUs (AMD EPYC).", "VASP, r²SCAN single point with band energies (29 atoms, 5×5×5 k-mesh, bands at 29 k-points, spin-polarised): 35 min on 16 vCPUs (Intel Xeon).", "Together these used 82 vCPU-hours."]}}